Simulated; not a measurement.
{"subject": "Segregation of Th to the coincidence interface of Ir(111) with Ti-terminated TiN(111)", "series": ["Guests at the coincidence interface of Ir(111) with Ti-terminated TiN(111), in which the guest changes", "Th at the interfaces of Ir (fcc), in which the other material or the faces that meet changes"], "method": "Plane-wave PAW r²SCAN, at a cutoff of 570 eV, with no spin–orbit coupling, zero-point energy or entropy. The periodic cell has 187 sites and one guest for every 1.02 nm² of the interface, 10.9 Å from its images. Its size is fixed, and its second interface, whose atoms are held, is 13.4 Å away across the Ir. The learned potential PET-MAD proposed forms at the interface from 27 starts. r²SCAN relaxed 7 of those forms, mostly the likeliest to be lowest. The perfect crystal, in a cell of 108 sites, was searched likewise. The starts had the guest both on sites and in holes, and an atom that it replaces goes to the perfect crystal. A guest beside a vacancy wasn't tried, and a large one may lie lower there. Nor was it tried on the sites of the TiN or inside that, where it may lie lower. Relaxations ran to 0.015 eV/Å, looser than the program's default, on 4 k-points with a Gaussian smearing of 0.25 eV. Each energy is a single point on 25 k-points, at a smearing of 0.15 eV, with a search for lower electronic states, extrapolated to no smearing. In those the program solves a few k-points and interpolates to the rest, which isn't its default, and the search's trials take a coarser mesh. The other cells' meshes are about as dense. The other methods are such single points on r²SCAN's lowest structures, scaled to their own volume of Ir: PBEsol (480 eV, lengths × 0.9959) and RPBE (480 eV, lengths × 1.011). Neighbours are an element's atoms up to 1.25 times as far as its nearest. A segregation energy is a form's energy less that of the guest's lowest form in the perfect crystal, so a negative one means that the interface binds it. Whether the guest would dissolve or precipitate isn't tested.", "known_errors": "In our tests on 6 cases at interfaces, twice the area moved the lowest segregation energy by 0.04 eV on average (8% of the mean size, and at most 0.11 eV), and the change in the work of separation by 0.07 eV on average (8% of the mean size, and at most 0.18 eV). Harder searches on other potentials found a form over 0.05 eV lower, in the bulk or at the interface, in none of 20 random cases, and on the faces in 4 of 20. None of those tests had a compound wire or SiO2. ", "lab_check": "Too few measurements could be compared to pass or fail our segregation energies at interfaces. Against the only one, a loosely measured enthalpy at Al's interface with Al₂O₃, r²SCAN bound the guest too weakly, by 57% of the measured size.", "clean_interface": {"method": "r²SCAN", "surface_cells_of_wire_and_partner": [16, 13], "angle_between_their_shortest_lattice_vectors_deg": 13.9, "wire_strain_percent": 0, "partner_principal_strains_percent": [0.8, 0.8], "wire_thickness_A": 13.4, "partner_thickness_A": 9.4, "wire_atoms_in_a_full_layer": 16, "wire_atoms_added_at_the_interface": 0, "wires_outer_layers": [{"atoms": 16, "spacing_from_the_partners_first_layer_A": 2.2}], "pairs_across_the_interface": {"Ir-N": {"shortest_A": 3.36}, "Ir-Ti": {"shortest_A": 2.41, "within_3.61_A": {"pairs_per_nm2": 46.9, "mean_A": 2.88}}}, "work_of_separation_J_m2": 5.85, "work_of_parting_one_layer_within_the_wire_J_m2": 3.65, "found_by": "learned potentials' searches over translations and the number of the wire's atoms, with the lowest forms relaxed in r²SCAN. The orientation and termination were chosen, and the interface was kept sharp."}, "in_the_perfect_crystal": [{"form": "in place of Ir", "r²SCAN": {"site_without_the_guest": {"neighbours": "12 Ir at a mean 2.72 Å", "Voronoi_volume_A3": 14.2}, "guest_to_neighbours_A": {"Ir": [2.81, 2.81, 2.81, 2.81, 2.81, 2.81, 2.81, 2.81, 2.81, 2.81, 2.81, 2.81]}, "guest_Voronoi_volume_A3": 15.7, "largest_move_of_the_host_A": 0.09, "guest_Bader_charge_e": 1.69, "guest_Hirshfeld_moment_muB": 0.0}, "PBEsol": {"guest_Hirshfeld_moment_muB": 0.0}, "RPBE": {"guest_Hirshfeld_moment_muB": 0.0}}], "at_the_interface": [{"form": "in place of Ir, 3.4 Å from the plane", "such_places_per_nm2": 2.93, "r²SCAN": {"site_without_the_guest": {"neighbours": "12 Ir at a mean 2.73 Å", "Voronoi_volume_A3": 14.4}, "guest_to_neighbours_A": {"Ir": [2.8, 2.81, 2.81, 2.81, 2.82, 2.83, 2.83, 2.84, 2.86, 2.94, 2.94, 2.96]}, "guest_Voronoi_volume_A3": 16.4, "largest_move_of_the_host_A": 0.25, "guest_Bader_charge_e": 1.7, "guest_Hirshfeld_moment_muB": 0.0, "segregation_energy_eV": -0.7}, "PBEsol": {"guest_Hirshfeld_moment_muB": 0.0}, "RPBE": {"guest_Hirshfeld_moment_muB": 0.0}}, {"form": "in place of Ir, 3.4 Å from the plane", "such_places_per_nm2": 2.93, "r²SCAN": {"site_without_the_guest": {"neighbours": "12 Ir at a mean 2.74 Å", "Voronoi_volume_A3": 14.5}, "guest_to_neighbours_A": {"Ir": [2.8, 2.8, 2.81, 2.82, 2.82, 2.84, 2.84, 2.84, 2.87, 2.93, 2.94, 2.95]}, "guest_Voronoi_volume_A3": 16.4, "largest_move_of_the_host_A": 0.25, "guest_Bader_charge_e": 1.7, "guest_Hirshfeld_moment_muB": 0.0, "segregation_energy_eV": -0.66}}, {"form": "in place of Ir, 3.4 Å from the plane", "such_places_per_nm2": 2.93, "r²SCAN": {"site_without_the_guest": {"neighbours": "12 Ir at a mean 2.73 Å", "Voronoi_volume_A3": 14.3}, "guest_to_neighbours_A": {"Ir": [2.78, 2.79, 2.8, 2.81, 2.81, 2.83, 2.83, 2.83, 2.86, 2.91, 2.93, 2.94]}, "guest_Voronoi_volume_A3": 16.2, "largest_move_of_the_host_A": 0.24, "guest_Bader_charge_e": 1.69, "guest_Hirshfeld_moment_muB": 0.0, "segregation_energy_eV": -0.65}}, {"form": "in place of Ir, 3.4 Å from the plane", "such_places_per_nm2": 2.93, "r²SCAN": {"site_without_the_guest": {"neighbours": "12 Ir at a mean 2.72 Å", "Voronoi_volume_A3": 14.3}, "guest_to_neighbours_A": {"Ir": [2.76, 2.79, 2.8, 2.82, 2.83, 2.83, 2.84, 2.84, 2.89, 2.89, 2.92, 2.94]}, "guest_Voronoi_volume_A3": 16.2, "largest_move_of_the_host_A": 0.31, "guest_Bader_charge_e": 1.69, "guest_Hirshfeld_moment_muB": 0.0, "segregation_energy_eV": -0.44}}, {"form": "in place of Ir, 3.4 Å from the plane", "such_places_per_nm2": 2.93, "r²SCAN": {"site_without_the_guest": {"neighbours": "12 Ir at a mean 2.72 Å", "Voronoi_volume_A3": 14.3}, "guest_to_neighbours_A": {"Ir": [2.76, 2.8, 2.81, 2.82, 2.82, 2.83, 2.83, 2.84, 2.86, 2.9, 2.93, 2.94]}, "guest_Voronoi_volume_A3": 16.3, "largest_move_of_the_host_A": 0.34, "guest_Bader_charge_e": 1.69, "guest_Hirshfeld_moment_muB": 0.0, "segregation_energy_eV": -0.43}}, {"form": "in place of Ir, 3.4 Å from the plane (the tightest site)", "such_places_per_nm2": 0.98, "r²SCAN": {"site_without_the_guest": {"neighbours": "12 Ir at a mean 2.71 Å", "Voronoi_volume_A3": 14.0}, "guest_to_neighbours_A": {"Ir": [2.78, 2.79, 2.8, 2.81, 2.81, 2.81, 2.83, 2.83, 2.83, 2.86, 2.87, 2.87]}, "guest_Voronoi_volume_A3": 15.9, "largest_move_of_the_host_A": 0.25, "guest_Bader_charge_e": 1.66, "guest_Hirshfeld_moment_muB": 0.0, "segregation_energy_eV": -0.01}}, {"form": "in place of Ir, 1.1 Å from the plane (the roomiest site)", "such_places_per_nm2": 2.93, "r²SCAN": {"site_without_the_guest": {"neighbours": "2 Ti at a mean 2.67 Å, 9 Ir at a mean 2.74 Å and 3 N at a mean 3.92 Å", "Voronoi_volume_A3": 14.8}, "guest_to_neighbours_A": {"Ti": [2.72, 3.06, 3.37], "Ir": [2.76, 2.77, 2.79, 2.79, 2.8, 2.82, 2.84, 2.85, 2.86], "N": [3.52, 4.17, 4.34]}, "guest_Voronoi_volume_A3": 16.4, "largest_move_of_the_host_A": 0.17, "guest_Bader_charge_e": 1.34, "guest_Hirshfeld_moment_muB": 0.0, "segregation_energy_eV": 1.13}}], "lowest_form": {"segregation_energy_eV": {"r²SCAN": -0.7, "PBEsol": -0.71, "RPBE": -0.63}, "agreement": "The methods agree on the sign. In r²SCAN, PBEsol and RPBE the interface binds the guest. They span 0.08 eV, or 11% of the largest."}, "cohesion": {"method": "The cell is parted between its two materials by 13 Å of vacuum, with a dipole correction, and relaxed. The change in the work of separation is the guest's energy on the faces less that in its lowest form at the interface (Rice and Wang's measure), so a positive one strengthens it and a negative one embrittles it. This is ideal brittle parting, with no plasticity, and it matters only as far as the guest gathers there. r²SCAN relaxed 4 of the potential's forms on the faces. The two materials stay joined at the cell's second interface.", "lab_check": "This sort missed its lab check, of the sign of a guest's effect on adhesion. With the guest in the lowest form that counted on either face, r²SCAN (in some cases r²SCAN+rVV10) had the right sign in 12 of 13 cases where it lowers a measured adhesion, and in 6 of 11 where it raises one (3 of 11 before we found values on oxides' faces unsound, and stopped counting them). With the guest kept on the wire's face those were 9 of 13 and 9 of 11. Most of the measurements are loose, and a bare face can be far more reactive than a real one.", "doubts": ["Some of these results are doubtful; see the notes after them."], "with_the_guest_on_the_face_of_the_wire": {"form": "in place of Ir, 0.9 Å beyond the outermost plane of the face of Ir", "r²SCAN": {"site_without_the_guest": {"neighbours": "9 Ir at a mean 2.71 Å"}, "guest_off_that_site_A": 0.95, "guest_to_neighbours_A": {"Ir": [2.94, 2.94, 2.94, 2.94, 2.94, 2.94, 3.43, 3.43, 3.43]}, "largest_move_of_the_host_A": 0.07, "guest_Bader_charge_e": 1.88, "guest_Hirshfeld_moment_muB": 0.0, "change_in_work_function_eV": -0.95, "segregation_energy_eV": -4.48}, "PBEsol": {"guest_Hirshfeld_moment_muB": 0.0}, "RPBE": {"guest_Hirshfeld_moment_muB": 0.0}, "change_in_work_of_separation_eV_per_guest": {"r²SCAN": -3.79, "PBEsol": -3.59, "RPBE": -3.24}}, "with_the_guest_on_the_face_of_the_other_material": {"form": "added, 2.4 Å beyond the outermost plane of the face of TiN", "r²SCAN": {"guest_to_neighbours_A": {"Ti": [2.93, 2.93, 2.93], "N": [3.92, 3.92, 3.92]}, "largest_move_of_the_host_A": 0.06, "guest_Bader_charge_e": -0.01, "guest_Hirshfeld_moment_muB": 1.03, "change_in_work_function_eV": -1.0}, "PBEsol": {"guest_Hirshfeld_moment_muB": 0.82}, "RPBE": {"guest_Hirshfeld_moment_muB": 1.05}}, "notes_on_the_results": {"doubts": ["In r²SCAN, PBEsol and RPBE, on the faces, the cell without the guest is magnetic, and the guest can change its moments.", "The clean Ir parts more easily within itself, so this isn't where the joint would break, and its own atoms may also gain by staying on the other face."]}}, "structure": {"about": "The lowest form at the interface, relaxed in r²SCAN, in Å, from the guest outwards. The interface is normal to z.", "cell": [[10.875, 0.0, 0.0], [-5.437, 9.418, 0.0], [5.437, -3.139, 22.777]], "atoms": "Th 0.00 0.00 0.00; Ir -1.42 -2.40 -0.25; Ir 1.45 -2.39 -0.29; Ir -0.08 1.64 2.27; Ir 1.40 2.42 -0.26; Ir -1.43 2.41 -0.28; Ir 2.82 0.01 -0.24; Ir -1.46 -0.75 2.30; Ir -2.83 0.01 -0.22; Ir 1.53 -0.82 2.28; Ir 0.00 -1.56 -2.49; Ir 1.37 0.80 -2.47; Ir -1.39 0.80 -2.49; Ir 0.04 -3.03 2.03; Ir 2.70 1.59 2.11; Ir -2.81 1.60 2.06; Ir -2.72 -1.55 -2.45; Ir -0.01 3.13 -2.45; Ir 2.73 -1.54 -2.45; Ti 0.15 -0.82 4.32; Ir -1.43 3.92 1.92; Ir 1.31 3.90 2.06; Ir 2.78 -3.14 1.92; Ir -2.70 -3.10 2.13; Ir -0.03 -4.66 -0.25; Ir -4.09 -0.80 2.11; Ir 0.00 4.69 -0.25; Ir 4.15 -0.77 2.08; Ir -4.08 -2.36 -0.21; Ir 4.12 -2.34 -0.25; Ir -4.13 2.39 -0.24; Ir 1.34 -3.90 -2.48; Ir -1.37 -3.90 -2.47; Ir 4.08 0.81 -2.45; Ir 2.71 3.15 -2.46; Ir -4.09 0.81 -2.46; Ir -2.74 3.15 -2.48; Ti -1.84 1.31 4.31; Ti 1.12 2.08 4.31; Ir 1.36 -0.75 -4.67; Ir -0.01 1.58 -4.67; Ir -1.37 -0.76 -4.68; Ti 3.10 -0.08 4.30; Ti -2.74 -1.58 4.31; Ir -5.45 0.03 -0.20; Ir -2.73 4.72 -0.29; N -0.18 0.85 5.48; Ti 2.17 -2.97 4.26; Ir 0.00 -3.13 -4.70; Ir 2.73 1.60 -4.71; Ir -2.77 1.59 -4.70; Ti -0.67 -3.79 4.25; N 1.86 -1.31 5.46; N -1.07 -2.09 5.44; Ir -4.10 4.03 1.92; Ir -5.47 1.66 2.06; Ir 4.09 -3.91 -2.46; Ir 5.45 -1.55 -2.45; Ir 2.72 -3.11 -4.65; Ir -1.36 3.93 -4.65; Ir -2.72 -3.12 -4.67; Ir 4.08 -0.77 -4.67; Ir 1.37 3.93 -4.66; Ir -4.09 -0.78 -4.67; N -3.13 0.13 5.43; N 2.73 1.58 5.49; Ti 3.97 2.73 4.25; Ti -4.80 0.56 4.24; N -2.25 3.04 5.38; N 0.65 3.76 5.44; Ir 5.46 -3.19 2.04; Ti -3.95 3.37 4.24; Ir -5.46 3.17 -2.45; Ti -1.46 -0.37 6.66; Ti 1.47 0.36 6.66; Ir -0.02 0.01 -6.89; N 1.03 -4.27 5.37; Ti 5.19 -2.23 4.26; Ti -0.62 2.55 6.62; Ti 0.61 -2.55 6.63; Ir -6.82 2.39 -0.23; N 4.80 -0.57 5.45; Ir -4.10 3.94 -4.65; Ir -5.46 1.58 -4.67; Ir 1.38 -2.30 -6.86; Ir -1.40 2.34 -6.86; Ir -1.36 -2.32 -6.88; Ir 1.34 2.35 -6.90; Ir -2.75 0.00 -6.88; Ir 2.74 0.01 -6.90; N 3.93 -3.46 5.37; Ti 3.54 -1.80 6.61; Ti -3.55 1.81 6.62; Ti 2.30 3.27 6.63; Ti -2.32 -3.27 6.64; Ir 5.45 -3.14 -4.66; N -5.23 2.28 5.43; N 0.21 -0.86 7.87; Ti 4.49 -5.11 4.25; Ti 4.40 1.11 6.63; Ir -6.82 4.01 2.07; N -1.87 1.34 7.85; Ir 6.79 -3.91 -2.45; N 1.05 2.06 7.88; Ir 0.02 4.69 -6.85; Ir -4.06 -2.35 -6.88; Ir 4.12 -2.36 -6.86; Ir -4.12 2.36 -6.86; N -2.73 -1.57 7.86; N 3.14 -0.11 7.88; Ti 2.71 -4.71 6.56; Ti -0.21 -5.44 6.60; N 2.29 -3.02 7.83; N -0.64 -3.75 7.85; Ir -2.72 4.72 -6.82; Ir -5.43 0.00 -6.90; Ti -0.21 0.84 9.09; Ir -6.80 3.94 -4.67; N 6.87 -2.76 5.42; N 3.97 2.79 7.87; Ir 0.05 -1.52 -9.15; Ir -1.44 0.81 -9.15; Ti 6.47 -1.06 6.63; Ir 1.39 0.78 -9.20; Ti -1.05 -2.06 9.08; Ti 1.89 -1.33 9.10; Ir -8.17 4.71 -0.21; N -3.97 3.51 7.83; Ti 5.64 -3.96 6.61; Ti 7.35 -4.43 4.25; Ti -3.13 0.14 9.08; Ir -0.05 3.07 -9.14; Ti 2.72 1.58 9.14; Ir 2.81 -1.56 -9.14; N 5.22 -2.28 7.85; Ir -2.72 -1.56 -9.19; Ti -2.30 3.03 9.08; N 6.07 0.62 7.86; Ir -2.79 3.18 -9.01; Ir -5.44 4.77 -6.87; Ir -6.82 2.39 -6.90; Ti 1.04 -4.23 9.08; Ir -4.14 0.82 -9.15; Ti 4.82 -0.58 9.09; N 4.38 -5.18 7.84; N -1.45 -0.38 10.29; N 1.50 0.33 10.32; Ti 3.96 -3.49 9.08; N 0.64 -2.56 10.26; N -0.65 2.53 10.27; Ir -1.35 5.43 -9.01; Ti -5.23 2.32 9.10; Ir -5.42 -1.63 -9.15; N -3.54 1.85 10.26; N 3.58 -1.81 10.27; N 2.24 3.25 10.32; Ir -5.48 3.23 -9.14; N 4.40 1.15 10.32; Ir -4.02 5.55 -9.01; Ti -0.16 0.85 -11.33; Ir -6.80 0.83 -9.20; Ti 1.81 -1.31 -11.34; Ti -1.10 -2.07 -11.33; N 2.72 -4.70 10.23; N -0.21 -5.40 10.27; N 8.98 -4.97 5.44; N 7.30 -4.46 7.86; Ir -8.15 4.74 -6.89; Ti 6.88 -2.76 9.07; Ti -3.09 0.10 -11.33; Ti 2.72 1.58 -11.35; Ti -2.17 2.98 -11.34; Ti 0.66 3.81 -11.34; N 6.49 -1.05 10.29; Ti 6.05 -5.67 9.10; Ti -3.97 -2.71 -11.33; N 5.61 -3.97 10.26; Ir -6.75 5.56 -9.15; Ti -5.20 2.24 -11.34; Ir -8.19 3.13 -9.20; Ti -6.09 -0.55 -11.33; Ti -1.49 6.06 -11.34; Ti -4.50 5.11 -11.34; Ti 8.97 -4.94 9.09; N 8.54 -3.26 10.29; Ti -7.35 4.44 -11.33; Ir -9.51 5.44 -9.15"}, "run_times": ["relaxations with the learned potential PET-MAD, which propose the guest's sites, 3 runs (108 to 187 atoms): 124 to 474 s each on 16 vCPUs (AMD EPYC, Intel Xeon).", "r²SCAN relaxation, 4 runs (108 to 109 atoms): 135 to 520 s each on 8 vCPUs (AMD EPYC).", "r²SCAN single point, with a search for lower electronic states, in the DFT code, 8 runs (108 to 187 atoms): 302 to 2,552 s each on 16 vCPUs (AMD EPYC, Intel Xeon).", "PBEsol stresses of the perfect crystal, for its lattice, in the DFT code (1 atoms): 5 s on 16 vCPUs (AMD EPYC).", "PBEsol single point, with a search for lower electronic states, in the DFT code (108 atoms): 203 s on 16 vCPUs (Intel Xeon).", "PBEsol single point, with a search for lower electronic states, in the DFT code, 6 runs (108 to 187 atoms): 21 to 77 s each on one H200.", "RPBE stresses of the perfect crystal, for its lattice, in the DFT code (1 atoms): 5 s on 16 vCPUs (AMD EPYC).", "RPBE single point, with a search for lower electronic states, in the DFT code (108 atoms): 198 s on 16 vCPUs (AMD EPYC).", "RPBE single point, with a search for lower electronic states, in the DFT code, 6 runs (108 to 187 atoms): 22 to 76 s each on one H200.", "r²SCAN relaxation, 5 runs (187 atoms): 16 to 83 s each on one H200.", "r²SCAN relaxation, 8 runs (187 atoms): 318 to 507 s each on 16 vCPUs (AMD EPYC, Intel Xeon).", "r²SCAN single point, with a search for lower electronic states, in the DFT code, 4 runs (187 atoms): 132 to 156 s each on one H200.", "r²SCAN single point, with a search for lower electronic states, in the DFT code, in which at least one calculation stopped for want of memory (187 atoms): 2,090 s on 16 vCPUs (AMD EPYC).", "r²SCAN relaxation, 2 runs (188 atoms): 1,540 to 3,674 s each on 32 vCPUs (Intel Xeon).", "r²SCAN single point, with a search for lower electronic states, in the DFT code (187 atoms): 178 s on one H100.", "r²SCAN single point, with a search for lower electronic states, in the DFT code (188 atoms): 8,225 s on 60 vCPUs (Intel Xeon).", "PBEsol single point, with a search for lower electronic states, in the DFT code (188 atoms): 191 s on one H100.", "RPBE single point, with a search for lower electronic states, in the DFT code (188 atoms): 157 s on one H100."]}